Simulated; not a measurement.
{"material": "amorphous Al₀.₇Ga₀.₃O₁.₅ on monolayer WSe₂", "family": "amorphous insulators on monolayer channels", "design": {"channel": "WSe2", "host": "Al", "guest": "Ga", "share": 0.3, "nitrogen": 0}, "what": "one periodic stack of amorphous Al₀.₇Ga₀.₃O₁.₅ and monolayer WSe₂, with two interfaces", "formula": "Al42Ga18W12H8O94Se24", "method": "A stack is periodic, with one perfect trigonal prismatic sheet of 12 formula units between the two faces of a film of the insulator. The film was melted and quenched alone by the learned potential PET-MAD, with every mass set to 25 u, and four hydrogens on each face, which extra anions balance (two H₂O in an oxide). Restraints kept it within 21 Å, the anions apart, and each hydrogen on an anion near its face. That potential, with D3's dispersion, laid the sheet on the film and set the stack's height. Then r²SCAN+rVV10 relaxed its atoms for up to about eight steps at Γ, and r²SCAN at one other k-point lined up the sheet and the film's middle by the potentials at their atoms. The insulator's edges are medians over 6 cells of the glass alone, which PET-MAD quenched and r²SCAN relaxed. They are from PBE0 with 1/ε∞ of exact exchange, in one snapshot of PET-MAD's zero-point and 300 K vibrations. The sheet is cut from the 2H crystal, as r²SCAN+rVV10 relaxes that. Its edges are the free sheet's in HSE06, each moved as spin–orbit coupling moves r²SCAN's. The code is our DFT code, but for the crystal, the spin–orbit shifts and the glass's ε∞, which are VASP's.", "check_against_measurements": {"summary": "This method failed its check, against 20 barriers for holes by photoemission on MoS₂ and WS₂ of one or more layers. A change of insulator was 1.31 eV off (root mean square), where 0.5 was allowed and predicting no change gives 1.28. The values were 1.0 eV off, and the worst, one each of TiO₂ and ZnO, 2.5 eV. Three changes of channel on silica were 0.95 eV off, against 0.57. Six conduction edges by internal photoemission were from 0.4 eV too low to 1.4 eV too high. These figures are from before hydrogen was tethered to the anions in the melt. The channel's gap, which the barrier for electrons subtracts, is unchecked, as are the density, the permittivity and the bonds.", "properties": {}}, "caveats": ["The barriers rest on the dipoles of the film's faces, which the potential and the assumed amount of hydrogen set, and the standard errors leave that out. The potential feels no long-range field, and nothing keeps a film unpolarised. So a stack's barriers are for the film's middle, between faces whose own can differ by 2 eV. An insulator that is grown on a sheet may meet it quite differently, and its screening of the sheet's gap isn't included.", "A stack has a gap if r²SCAN gives it over 0.3 eV at its one k-point. The others are averaged in, and the mean is unsound if they are the majority.", "By our own rule, a cell is partly crystallised if its cations' strongest Bragg peak is over half a perfect crystal's. Glassy ones have 0.15 to 0.4 of it, and some lie between.", "The hybrid's gaps of these glasses can miss those of real films by about 2 eV either way. Silica's is 9.9 eV against a measured 8.9 (Afanas'ev and Stesmans, 2000).", "The quick quench leaves defects in some films, such as molecules of water, or silicon with under four anions."], "this_stack": {"electron_barrier_ev": 0.089, "hole_barrier_ev": 4.353, "r2scan_gap_at_one_k_point_ev": 1.847}, "mean_of_all_stacks": {"electron_barrier_ev": 0.31, "hole_barrier_ev": 4.136, "percent_with_a_gap": 100.0}, "partly_crystallised": false, "strongest_bragg_peak_of_the_cations": 0.2, "closest_pair_across_without_hydrogen": {"atoms": "Se–O", "angstrom": 2.86}, "hydrogens_on_no_anion": 0, "oxygens_with_two_or_more_hydrogens": 1, "quench_ps": 14.7, "structure_from_learned_potential": {"lattice_angstrom": [[11.424, 0.0, 0.0], [-5.712, 9.894, 0.0], [0.0, 0.0, 25.902]], "sites_fractional": [["W", 0.1627, 0.6686, 0.0707], ["Se", 0.8304, 0.3361, 0.0063], ["Se", 0.8291, 0.3363, 0.1352], ["W", 0.3283, 0.0016, 0.07], ["Se", 0.9965, 0.6685, 0.006], ["Se", 0.9958, 0.6695, 0.1346], ["W", 0.1616, 0.1693, 0.0703], ["Se", 0.8281, 0.8356, 0.006], ["Se", 0.8296, 0.8358, 0.135], ["W", 0.3289, 0.5033, 0.0718], ["Se", 0.9952, 0.1696, 0.0064], ["Se", 0.9954, 0.1686, 0.1351], ["W", 0.4961, 0.8362, 0.0709], ["Se", 0.1628, 0.5015, 0.0073], ["Se", 0.1617, 0.5029, 0.1357], ["W", 0.4966, 0.3373, 0.0706], ["Se", 0.162, 0.0025, 0.0059], ["Se", 0.1605, 0.0017, 0.1332], ["W", 0.663, 0.6691, 0.0708], ["Se", 0.3292, 0.3385, 0.0076], ["Se", 0.329, 0.3348, 0.1352], ["W", 0.8287, 0.0023, 0.0708], ["Se", 0.4953, 0.6686, 0.0071], ["Se", 0.4971, 0.6703, 0.1354], ["W", 0.6644, 0.1695, 0.0705], ["Se", 0.3291, 0.8347, 0.0063], ["Se", 0.3288, 0.8365, 0.1347], ["W", 0.8292, 0.5023, 0.0705], ["Se", 0.497, 0.1695, 0.0067], ["Se", 0.4968, 0.1696, 0.1336], ["W", 0.9944, 0.835, 0.0698], ["Se", 0.6627, 0.5028, 0.0062], ["Se", 0.6631, 0.5024, 0.1348], ["W", 0.9956, 0.3359, 0.0712], ["Se", 0.6626, 0.0021, 0.0064], ["Se", 0.6629, 0.0029, 0.1351], ["O", 0.8294, 0.535, 0.3458], ["O", 0.8119, 0.6938, 0.727], ["Al", 0.7186, 0.0347, 0.507], ["O", 0.3157, 0.8128, 0.4016], ["Al", 0.2013, 0.7865, 0.3508], ["Al", 0.9298, 0.9706, 0.3179], ["O", 0.0442, 0.0602, 0.4942], ["Al", 0.893, 0.704, 0.3631], ["O", 0.5637, 0.8107, 0.7862], ["O", 0.408, 0.4084, 0.4596], ["Ga", 0.6703, 0.9406, 0.3082], ["O", 0.6488, 0.3372, 0.2823], ["Al", 0.9742, 0.0966, 0.5467], ["Ga", 0.8514, 0.4225, 0.387], ["O", 0.6781, 0.3019, 0.5573], ["Al", 0.6191, 0.1484, 0.5925], ["O", 0.2244, 0.3441, 0.7136], ["Al", 0.2566, 0.1405, 0.855], ["O", 0.0614, 0.7741, 0.3854], ["Ga", 0.0154, 0.6241, 0.768], ["O", 0.3051, 0.1997, 0.5446], ["Al", 0.9449, 0.5199, 0.6381], ["O", 0.1892, 0.6436, 0.3239], ["O", 0.0095, 0.4445, 0.2552], ["Al", 0.2557, 0.27, 0.5953], ["O", 0.1183, 0.9061, 0.5657], ["Al", 0.3887, 0.5512, 0.4649], ["O", 0.458, 0.6154, 0.7096], ["O", 0.6332, 0.5724, 0.2553], ["Al", 0.7819, 0.6894, 0.795], ["Al", 0.5033, 0.5735, 0.5796], ["O", 0.0723, 0.067, 0.7483], ["O", 0.2371, 0.5333, 0.4414], ["O", 0.8367, 0.5529, 0.5323], ["Ga", 0.8857, 0.8986, 0.4439], ["O", 0.6126, 0.7449, 0.3239], ["Ga", 0.7072, 0.9639, 0.7569], ["O", 0.1015, 0.2528, 0.574], ["Al", 0.2465, 0.3545, 0.7833], ["Al", 0.6744, 0.1504, 0.8178], ["O", 0.3013, 0.0372, 0.8211], ["O", 0.3241, 0.8038, 0.8013], ["Ga", 0.542, 0.4219, 0.2932], ["O", 0.0774, 0.0664, 0.8619], ["O", 0.7179, 0.8919, 0.6929], ["Ga", 0.7313, 0.4044, 0.8001], ["O", 0.7672, 0.2355, 0.3698], ["O", 0.8603, 0.587, 0.8111], ["Al", 0.4828, 0.8604, 0.834], ["Al", 0.6058, 0.6522, 0.3791], ["O", 0.9487, 0.1295, 0.6661], ["O", 0.5326, 0.4339, 0.5559], ["Ga", 0.1661, 0.514, 0.3705], ["O", 0.9983, 0.9676, 0.3869], ["O", 0.121, 0.6951, 0.4915], ["O", 0.5796, 0.2453, 0.8219], ["O", 0.4167, 0.7184, 0.8753], ["O", 0.3291, 0.5265, 0.8014], ["O", 0.3626, 0.4367, 0.6198], ["O", 0.9421, 0.5581, 0.7046], ["O", 0.7745, 0.4972, 0.6358], ["Al", 0.5488, 0.077, 0.6947], ["Al", 0.0973, 0.5248, 0.4775], ["Ga", 0.1817, 0.0356, 0.5132], ["Al", 0.8618, 0.9542, 0.6519], ["O", 0.3624, 0.2723, 0.2913], ["O", 0.0524, 0.6471, 0.596], ["O", 0.5302, 0.4707, 0.3632], ["O", 0.0843, 0.5224, 0.7931], ["O", 0.4966, 0.6782, 0.4199], ["O", 0.6577, 0.3991, 0.7371], ["Ga", 0.6243, 0.1821, 0.3198], ["Al", 0.8778, 0.2406, 0.6675], ["O", 0.6414, 0.0838, 0.7525], ["O", 0.1589, 0.5057, 0.5439], ["O", 0.787, 0.9131, 0.2613], ["O", 0.3031, 0.0179, 0.2255], ["Al", 0.7233, 0.7388, 0.2762], ["O", 0.4364, 0.6178, 0.5266], ["O", 0.8259, 0.3131, 0.8211], ["O", 0.4798, 0.229, 0.4645], ["O", 0.9458, 0.37, 0.6192], ["O", 0.4688, 0.0845, 0.6304], ["Al", 0.1325, 0.9536, 0.6324], ["O", 0.5228, 0.2023, 0.3729], ["Al", 0.3587, 0.9056, 0.6334], ["O", 0.6632, 0.8539, 0.5206], ["Al", 0.2828, 0.9192, 0.7718], ["O", 0.8329, 0.0744, 0.8023], ["O", 0.8834, 0.7913, 0.3079], ["O", 0.1932, 0.1368, 0.6426], ["O", 0.876, 0.9472, 0.5853], ["Ga", 0.4401, 0.3055, 0.4022], ["Al", 0.0071, 0.3416, 0.5584], ["O", 0.8147, 0.0127, 0.4516], ["Al", 0.1096, 0.1727, 0.6939], ["O", 0.6717, 0.1151, 0.4581], ["Ga", 0.9843, 0.8675, 0.7378], ["O", 0.8876, 0.7956, 0.5033], ["O", 0.4652, 0.8931, 0.6827], ["Al", 0.2018, 0.63, 0.5917], ["Al", 0.4323, 0.1874, 0.7851], ["Al", 0.7733, 0.5362, 0.701], ["O", 0.6133, 0.5995, 0.8063], ["O", 0.8649, 0.1601, 0.5433], ["O", 0.7367, 0.382, 0.4447], ["O", 0.4251, 0.8358, 0.4839], ["O", 0.2517, 0.961, 0.3339], ["Al", 0.7951, 0.3922, 0.5074], ["O", 0.8926, 0.8681, 0.8004], ["Al", 0.6077, 0.2118, 0.4319], ["O", 0.2218, 0.5728, 0.6519], ["O", 0.773, 0.7233, 0.4051], ["Al", 0.3078, 0.4962, 0.6739], ["O", 0.3314, 0.2661, 0.8023], ["O", 0.1019, 0.0882, 0.2953], ["Al", 0.702, 0.5002, 0.5763], ["O", 0.7043, 0.1609, 0.6539], ["O", 0.8383, 0.0456, 0.3455], ["Al", 0.9819, 0.0694, 0.8055], ["O", 0.2333, 0.9658, 0.46], ["O", 0.9781, 0.8996, 0.6675], ["O", 0.3324, 0.2005, 0.9125], ["O", 0.5201, 0.7293, 0.6081], ["Ga", 0.2617, 0.0783, 0.2818], ["Al", 0.493, 0.8118, 0.5466], ["O", 0.584, 0.0162, 0.8577], ["Ga", 0.1677, 0.9878, 0.3928], ["O", 0.1653, 0.378, 0.336], ["O", 0.6924, 0.6553, 0.5854], ["Al", 0.498, 0.6332, 0.7783], ["Al", 0.9747, 0.3371, 0.7884], ["Al", 0.7698, 0.8003, 0.5465], ["Ga", 0.2433, 0.6188, 0.8343], ["Al", 0.2707, 0.8308, 0.4652], ["O", 0.601, 0.0429, 0.2815], ["O", 0.0806, 0.2681, 0.808], ["O", 0.5963, 0.945, 0.3797], ["O", 0.3382, 0.7964, 0.5815], ["Ga", 0.0007, 0.7206, 0.5351], ["O", 0.1043, 0.8116, 0.7624], ["Al", 0.4429, 0.3204, 0.5075], ["O", 0.2169, 0.8875, 0.6637], ["O", 0.9357, 0.3108, 0.7254], ["O", 0.02, 0.4867, 0.4116], ["O", 0.1569, 0.6009, 0.895], ["O", 0.4103, 0.0708, 0.7359], ["Ga", 0.2087, 0.2522, 0.3322], ["Ga", 0.5325, 0.78, 0.6735], ["O", 0.2588, 0.1855, 0.3893], ["Al", 0.7595, 0.0792, 0.3999], ["Al", 0.4724, 0.8221, 0.4179], ["O", 0.5934, 0.007, 0.5573], ["O", 0.9433, 0.3895, 0.5039], ["H", 0.3992, 0.0648, 0.2197], ["H", 0.0372, 0.3822, 0.2672], ["H", 0.0734, 0.5278, 0.2728], ["H", 0.7387, 0.4139, 0.2911], ["H", 0.4225, 0.2168, 0.9175], ["H", 0.035, 0.9765, 0.8764], ["H", 0.3904, 0.7206, 0.9106], ["H", 0.0603, 0.5472, 0.8912]]}, "structure_after_r2scan": {"lattice_angstrom": [[11.424, 0.0, 0.0], [-5.712, 9.894, 0.0], [0.0, 0.0, 25.902]], "sites_fractional": [["W", 0.1579, 0.6494, 0.0773], ["Se", 0.8261, 0.3167, 0.0121], ["Se", 0.8236, 0.3159, 0.1414], ["W", 0.3243, 0.9829, 0.0766], ["Se", 0.9918, 0.6493, 0.0123], ["Se", 0.9903, 0.6491, 0.1414], ["W", 0.1574, 0.1496, 0.0772], ["Se", 0.8235, 0.8155, 0.0125], ["Se", 0.8241, 0.8149, 0.1415], ["W", 0.324, 0.4834, 0.0786], ["Se", 0.9908, 0.1492, 0.0127], ["Se", 0.9903, 0.1485, 0.1419], ["W", 0.4912, 0.8168, 0.0773], ["Se", 0.1584, 0.4824, 0.0136], ["Se", 0.1565, 0.4829, 0.1426], ["W", 0.4911, 0.3167, 0.0766], ["Se", 0.1569, 0.9832, 0.0123], ["Se", 0.1569, 0.9821, 0.1408], ["W", 0.6575, 0.6487, 0.0771], ["Se", 0.3234, 0.3191, 0.0138], ["Se", 0.3247, 0.3151, 0.1423], ["W", 0.8237, 0.982, 0.0772], ["Se", 0.4895, 0.6486, 0.0133], ["Se", 0.4926, 0.6511, 0.1423], ["W", 0.6592, 0.1495, 0.0762], ["Se", 0.3242, 0.8154, 0.0125], ["Se", 0.3245, 0.8174, 0.1416], ["W", 0.8242, 0.4825, 0.0765], ["Se", 0.4917, 0.1497, 0.0122], ["Se", 0.4933, 0.1502, 0.1401], ["W", 0.9904, 0.8156, 0.0766], ["Se", 0.6574, 0.4828, 0.012], ["Se", 0.6578, 0.4817, 0.1411], ["W", 0.9911, 0.3161, 0.0775], ["Se", 0.6578, 0.9816, 0.0122], ["Se", 0.6581, 0.9837, 0.1417], ["O", 0.8195, 0.5432, 0.3449], ["O", 0.817, 0.7019, 0.7241], ["Al", 0.7199, 0.0414, 0.5044], ["O", 0.315, 0.8142, 0.3989], ["Al", 0.1982, 0.7902, 0.3492], ["Al", 0.9329, 0.9788, 0.3148], ["O", 0.0477, 0.0683, 0.4915], ["Al", 0.8928, 0.7114, 0.3621], ["O", 0.5643, 0.816, 0.7841], ["O", 0.4077, 0.4125, 0.4577], ["Ga", 0.6699, 0.941, 0.3059], ["O", 0.6433, 0.3307, 0.2768], ["Al", 0.9768, 0.103, 0.544], ["Ga", 0.8557, 0.427, 0.3772], ["O", 0.6809, 0.3099, 0.5544], ["Al", 0.621, 0.1555, 0.5899], ["O", 0.2294, 0.3495, 0.7118], ["Al", 0.2594, 0.1437, 0.8563], ["O", 0.0606, 0.7799, 0.3847], ["Ga", 0.0193, 0.6311, 0.7656], ["O", 0.3079, 0.205, 0.5419], ["Al", 0.9499, 0.5266, 0.6357], ["O", 0.179, 0.6442, 0.3216], ["O", 0.9373, 0.4186, 0.2981], ["Al", 0.259, 0.276, 0.5926], ["O", 0.119, 0.9117, 0.5631], ["Al", 0.3893, 0.5556, 0.4626], ["O", 0.4602, 0.6218, 0.7074], ["O", 0.6422, 0.5773, 0.2537], ["Al", 0.7854, 0.6966, 0.7921], ["Al", 0.5066, 0.5795, 0.577], ["O", 0.0783, 0.0743, 0.7471], ["O", 0.2379, 0.5384, 0.4391], ["O", 0.8377, 0.5587, 0.5282], ["Ga", 0.8876, 0.9065, 0.4409], ["O", 0.614, 0.7474, 0.3206], ["Ga", 0.7091, 0.9686, 0.7553], ["O", 0.104, 0.2585, 0.5719], ["Al", 0.2487, 0.3584, 0.7819], ["Al", 0.6779, 0.1565, 0.8154], ["O", 0.3036, 0.042, 0.8208], ["O", 0.3255, 0.807, 0.8024], ["Ga", 0.5495, 0.427, 0.2914], ["O", 0.082, 0.0793, 0.8609], ["O", 0.7208, 0.8986, 0.6907], ["Ga", 0.7344, 0.4099, 0.7968], ["O", 0.7548, 0.2324, 0.368], ["O", 0.8627, 0.593, 0.8075], ["Al", 0.4863, 0.8646, 0.8341], ["Al", 0.6067, 0.6566, 0.3765], ["O", 0.9524, 0.1367, 0.6649], ["O", 0.5348, 0.4392, 0.5531], ["Ga", 0.1667, 0.5179, 0.3686], ["O", 0.0012, 0.9771, 0.3845], ["O", 0.1226, 0.7001, 0.4885], ["O", 0.583, 0.2513, 0.8185], ["O", 0.4227, 0.7205, 0.8735], ["O", 0.3316, 0.531, 0.7988], ["O", 0.3657, 0.4427, 0.6174], ["O", 0.9488, 0.5696, 0.7014], ["O", 0.7802, 0.5055, 0.6327], ["Al", 0.5506, 0.0825, 0.6928], ["Al", 0.0965, 0.5284, 0.4743], ["Ga", 0.1833, 0.0409, 0.5105], ["Al", 0.8646, 0.9614, 0.6497], ["O", 0.3665, 0.2802, 0.2892], ["O", 0.0551, 0.6517, 0.5925], ["O", 0.5311, 0.4758, 0.3609], ["O", 0.0881, 0.5308, 0.7915], ["O", 0.4964, 0.6813, 0.4172], ["O", 0.6651, 0.4063, 0.7332], ["Ga", 0.6157, 0.1782, 0.316], ["Al", 0.8799, 0.2469, 0.6657], ["O", 0.6451, 0.0898, 0.75], ["O", 0.1607, 0.5101, 0.5409], ["O", 0.7903, 0.9191, 0.2594], ["O", 0.3339, 0.028, 0.2301], ["Al", 0.7295, 0.7446, 0.2734], ["O", 0.4396, 0.6246, 0.524], ["O", 0.8288, 0.3192, 0.8183], ["O", 0.4877, 0.2388, 0.4607], ["O", 0.9479, 0.3752, 0.617], ["O", 0.471, 0.0905, 0.6284], ["Al", 0.1354, 0.9603, 0.6295], ["O", 0.5185, 0.2053, 0.3685], ["Al", 0.361, 0.9109, 0.6308], ["O", 0.6667, 0.8612, 0.5185], ["Al", 0.2857, 0.9231, 0.7729], ["O", 0.8349, 0.0782, 0.8006], ["O", 0.8881, 0.8002, 0.3066], ["O", 0.1968, 0.1434, 0.6403], ["O", 0.8788, 0.954, 0.5831], ["Ga", 0.4413, 0.311, 0.3996], ["Al", 0.0086, 0.3471, 0.5559], ["O", 0.8168, 0.02, 0.4492], ["Al", 0.1137, 0.1783, 0.6921], ["O", 0.6709, 0.1195, 0.4556], ["Ga", 0.9897, 0.8749, 0.7355], ["O", 0.8911, 0.8034, 0.5005], ["O", 0.4677, 0.8989, 0.6801], ["Al", 0.2047, 0.6345, 0.5884], ["Al", 0.4314, 0.1902, 0.7846], ["Al", 0.7792, 0.5451, 0.6979], ["O", 0.6165, 0.6056, 0.8026], ["O", 0.8671, 0.1658, 0.5408], ["O", 0.7431, 0.3893, 0.4391], ["O", 0.4264, 0.8404, 0.4813], ["O", 0.252, 0.9653, 0.3328], ["Al", 0.7956, 0.3981, 0.5023], ["O", 0.8949, 0.8755, 0.7967], ["Al", 0.615, 0.2204, 0.4258], ["O", 0.2243, 0.5775, 0.6489], ["O", 0.7734, 0.7333, 0.4032], ["Al", 0.3106, 0.5017, 0.6717], ["O", 0.3321, 0.2695, 0.8023], ["O", 0.1065, 0.0942, 0.2922], ["Al", 0.7043, 0.5028, 0.5732], ["O", 0.7064, 0.1662, 0.6513], ["O", 0.839, 0.0521, 0.3427], ["Al", 0.9836, 0.0723, 0.804], ["O", 0.2371, 0.9729, 0.4574], ["O", 0.9828, 0.9094, 0.6655], ["O", 0.3322, 0.1982, 0.9141], ["O", 0.5241, 0.7358, 0.6056], ["Ga", 0.2682, 0.0854, 0.28], ["Al", 0.4957, 0.8169, 0.5439], ["O", 0.5874, 0.0226, 0.8552], ["Ga", 0.1696, 0.996, 0.3905], ["O", 0.1611, 0.3805, 0.3329], ["O", 0.6954, 0.6604, 0.5822], ["Al", 0.4998, 0.6389, 0.7761], ["Al", 0.9783, 0.346, 0.7859], ["Al", 0.773, 0.8066, 0.5441], ["Ga", 0.2461, 0.6202, 0.8343], ["Al", 0.2725, 0.8364, 0.4625], ["O", 0.5909, 0.0354, 0.2794], ["O", 0.0816, 0.2754, 0.8044], ["O", 0.5969, 0.946, 0.3775], ["O", 0.3411, 0.8015, 0.5789], ["Ga", 0.002, 0.725, 0.5318], ["O", 0.1091, 0.8185, 0.7602], ["Al", 0.4462, 0.3251, 0.5045], ["O", 0.2182, 0.8922, 0.6601], ["O", 0.9368, 0.3218, 0.7229], ["O", 0.0182, 0.4871, 0.4087], ["O", 0.1633, 0.5834, 0.896], ["O", 0.412, 0.0736, 0.7354], ["Ga", 0.2128, 0.2602, 0.3282], ["Ga", 0.5357, 0.7862, 0.6711], ["O", 0.2601, 0.1927, 0.3865], ["Al", 0.7583, 0.0824, 0.3974], ["Al", 0.472, 0.8247, 0.4155], ["O", 0.5945, 0.0131, 0.5549], ["O", 0.944, 0.3951, 0.5019], ["H", 0.4004, 0.0071, 0.244], ["H", 0.9779, 0.362, 0.2949], ["H", 0.0171, 0.5096, 0.2944], ["H", 0.7387, 0.3995, 0.2752], ["H", 0.4101, 0.1945, 0.9258], ["H", 0.0438, 0.0603, 0.8953], ["H", 0.4071, 0.7121, 0.9102], ["H", 0.0662, 0.5332, 0.8944]]}, "definitions": "The barrier for holes is the channel's valence edge less the insulator's, and that for electrons is the insulator's conduction edge less the channel's. By our own rule, the glass's valence edge passes over one filled level for every 20 anions, which in oxides usually puts it 0.2 to 0.7 eV under the highest, and with nitrogen can put it further. Its conduction edge passes over up to as many empty levels that are spread over fewer than ten atoms.", "run_times": ["r²SCAN and HSE06 on the channel in our DFT code, 2 runs (3 to 12 atoms): 24 to 45 s each on 16 vCPUs (AMD EPYC, Intel Xeon).", "melt, quench and vibrations of the glass with PET-MAD, 6 runs (125 atoms): 1,809 to 3,033 s each on 4 vCPUs (AMD EPYC, Intel Xeon).", "r²SCAN relaxation of the glass in our DFT code, 6 runs (125 atoms): 130 to 569 s each on 16 vCPUs (AMD EPYC).", "levels of the glass in our DFT code, once with HSE06 and twice with dielectric-dependent PBE0, 6 runs (125 atoms): 205 to 572 s each on 16 vCPUs (AMD EPYC, Intel Xeon).", "melt and quench of the film with PET-MAD, 16 runs (162 atoms): 1,930 to 3,237 s each on 4 vCPUs (AMD EPYC).", "relaxation of the sheet on the film with PET-MAD and D3, 16 runs (198 atoms): 364 to 980 s each on 4 vCPUs (AMD EPYC).", "r²SCAN+rVV10 relaxation of the stack in our DFT code, 16 runs (198 atoms): 70 to 210 s each on 16 vCPUs (AMD EPYC, Intel Xeon)."]}